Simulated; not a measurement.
{"material": "amorphous Hf₆₁Si₃₉ oxide", "family": "amorphous high-κ oxides", "design": {"base": "Hf", "second": "Si", "second_percent": 39, "third": null, "third_percent": 0, "fourth": null, "fourth_percent": 0, "nitrogen": 0}, "nominal_atomic_percent": {"Hf": 20.33, "O": 66.67, "Si": 13.0}, "method": "One cell of this glass, which learned potentials quenched from the melt and DFT then relaxed. One cell's values scatter about the glass's. Springs kept the hot anions from pairing. So fast a quench leaves more disorder than a real glass has, and the composition may really crystallise or unmix. VASP then calculated the cells in r²SCAN+rVV10 at one k-point, without spin. A cell counts as relaxed if no force is over 0.15 eV/Å. A learned potential proposes how the ions follow a strain or a field, and directions in which it slides are pinned. That can leave one cell's modulus a fifth too high. The moduli are Voigt's averages, an upper bound. Neighbours are counted within 1.32 times the cation's usual distance to its three nearest anions, and their means are over the cations. The mean bond length averages each kind of bond's median. The formation energy is from the elements' crystals and molecules, whose runs had their own cutoff and k-meshes, with no correction. The electrons' responses are plain r²SCAN's. The spectrum is of independent electrons on a finer mesh, with the empty bands raised by HSE06's shift. Tauc's line is fitted where α is 30,000 to 200,000 per cm, and no gap is given where it ends well below the cells' lowest transitions. The index is at 633 nm, from ε∞ in a finite field, with that spectrum's dispersion.", "check_against_measurements": {"summary": "Against measurements on dense films and bulk glasses of oxides and oxynitrides, this method's mean error, and its root-mean-square error in a change, were: density 1% low and 5% (45 cases); Young's modulus 18% low and 21% (29 cases); index 1% high and 3% (34 cases); dielectric constant κ 3% low and 37% (76 cases); Tauc gap 13% low and 23% (31 cases, and 1 with no value). Over amorphous materials of all sorts, they were 1% high and 2% for 50 bond lengths, and 1% high and 13% for 53 coordination numbers. No formation energy or thermal conductivity was compared.", "properties": {"density": {"bar": "met", "least_change_taken_as_resolved": "12%"}, "Young's modulus": {"bar": "missed, with an error in a change of 21% (23% among films), against a bar of 11% and 64% for predicting no change", "least_change_taken_as_resolved": "26%"}, "refractive index": {"bar": "missed, with an error in a change of 4.1% among films, against a bar of 3.5% and 19% for predicting no change", "least_change_taken_as_resolved": "7%"}, "dielectric constant κ": {"bar": "missed, with an error in a change of 37% (45% among films), against a bar of 15% and 90% for predicting no change", "least_change_taken_as_resolved": "57%"}, "Tauc gap": {"bar": "missed, with an error in a change of 23%, against a bar of 9% and 39% for predicting no change", "least_change_taken_as_resolved": "26%"}, "mean bond length": {"bar": "missed, with an error in a change of 2.7% among films, against a bar of 2% and 22% for predicting no change", "least_change_taken_as_resolved": "4%"}, "mean coordination number": {"bar": "missed, with an error in a change of 13% (15% among films), against a bar of 10% and 69% for predicting no change", "least_change_taken_as_resolved": "17%"}}}, "atoms_in_the_cell": {"Hf": 20, "O": 66, "Si": 13}, "density_g_per_cm3": 6.336, "youngs_modulus_gpa": 102.931, "mean_coordination": 5.182, "mean_bond_length_angstrom": 1.943, "formation_energy_ev_per_atom": -3.375, "bulk_modulus_gpa": 74.696, "shear_modulus_gpa": 40.513, "failures": [], "structure_from_the_learned_potential": {"cubic_cell_side_angstrom": 11.012, "positions_angstrom": {"Hf": [[1.281, 9.463, 6.444], [9.384, 1.797, 2.509], [10.744, 4.079, 8.249], [9.34, 4.43, 0.475], [6.957, 3.69, 3.522], [4.433, 5.428, 1.493], [5.348, 3.137, 9.018], [8.941, 7.378, 8.509], [8.834, 1.459, 10.203], [7.455, 9.554, 4.534], [3.251, 5.314, 6.698], [7.361, 10.492, 8.023], [0.04, 9.139, 3.142], [4.932, 0.884, 3.365], [7.255, 9.919, 0.915], [7.793, 2.129, 6.264], [1.516, 6.639, 1.282], [0.227, 6.23, 5.965], [0.586, 10.013, 10.428], [4.178, 2.37, 6.168]], "O": [[8.294, 1.279, 8.119], [5.37, 10.473, 7.802], [2.317, 11.006, 10.749], [0.954, 4.093, 9.755], [10.515, 6.249, 7.833], [3.768, 8.314, 9.671], [9.951, 8.662, 10.163], [7.986, 6.186, 7.183], [6.0, 2.349, 7.257], [2.134, 2.525, 0.592], [0.282, 9.902, 1.388], [9.19, 3.562, 9.63], [6.369, 10.379, 3.03], [0.108, 8.204, 5.476], [5.664, 8.959, 5.777], [6.091, 4.939, 9.136], [2.943, 1.171, 3.414], [9.643, 6.28, 10.593], [8.377, 2.056, 4.295], [8.257, 8.272, 1.112], [7.217, 4.259, 5.432], [5.622, 2.347, 4.532], [8.659, 3.807, 2.391], [7.45, 5.126, 0.366], [2.838, 5.647, 2.814], [6.328, 2.152, 2.202], [2.703, 1.278, 6.982], [1.17, 4.662, 6.75], [7.323, 7.266, 9.618], [3.521, 7.468, 1.212], [3.225, 9.322, 6.455], [4.287, 7.617, 3.942], [5.415, 9.289, 0.508], [1.377, 9.047, 8.521], [9.073, 3.699, 6.89], [10.612, 7.424, 1.699], [8.505, 8.991, 7.511], [4.926, 3.728, 0.48], [5.706, 5.043, 2.902], [0.216, 1.272, 2.872], [7.51, 0.047, 5.948], [4.428, 1.169, 1.09], [1.237, 10.367, 4.331], [1.44, 7.637, 10.551], [9.9, 2.469, 0.672], [2.481, 6.646, 8.098], [3.913, 3.751, 7.793], [4.607, 0.258, 5.33], [3.488, 3.906, 5.283], [5.382, 6.622, 0.044], [2.21, 6.527, 5.257], [2.708, 5.136, 0.315], [1.025, 1.915, 5.178], [4.93, 6.349, 6.113], [1.671, 7.8, 3.081], [8.417, 0.534, 1.282], [0.442, 4.763, 1.172], [9.211, 9.628, 3.689], [7.61, 10.569, 10.048], [9.592, 5.575, 5.126], [3.966, 1.888, 9.752], [6.638, 2.105, 10.512], [10.436, 0.413, 9.888], [6.947, 7.564, 4.395], [0.329, 0.037, 6.852], [0.303, 2.322, 7.781]], "Si": [[4.632, 10.064, 6.435], [1.558, 3.979, 0.197], [9.604, 7.682, 0.414], [2.297, 7.813, 9.147], [3.107, 1.347, 10.989], [5.476, 7.438, 5.083], [2.836, 6.927, 3.834], [1.115, 1.457, 6.746], [6.674, 5.941, 10.234], [5.631, 2.306, 0.752], [1.407, 0.97, 3.913], [8.438, 5.058, 6.16], [4.5, 8.073, 0.068]]}}, "structure_relaxed_by_dft": {"cubic_cell_side_angstrom": 10.936, "positions_angstrom": {"Hf": [[1.353, 9.66, 6.412], [9.396, 1.811, 2.426], [10.647, 4.04, 8.166], [9.309, 4.382, 0.351], [6.957, 3.672, 3.439], [4.364, 5.384, 1.444], [5.247, 3.064, 8.916], [8.905, 7.313, 8.52], [8.736, 1.433, 10.072], [7.448, 9.415, 4.483], [3.249, 5.184, 6.657], [7.344, 10.371, 7.916], [0.134, 9.163, 3.183], [4.967, 0.855, 3.34], [7.171, 9.884, 0.889], [7.691, 2.07, 6.124], [1.471, 6.63, 1.296], [0.334, 6.319, 6.045], [0.54, 9.946, 10.366], [4.101, 2.214, 6.042]], "O": [[8.212, 1.252, 7.992], [5.345, 10.381, 7.749], [2.3, 10.855, 10.724], [0.496, 4.209, 9.963], [10.503, 6.221, 7.895], [3.735, 8.214, 9.546], [9.806, 8.658, 10.171], [7.999, 6.01, 7.246], [5.906, 2.302, 7.161], [2.037, 2.494, 0.533], [0.254, 9.938, 1.421], [8.998, 3.481, 9.452], [6.365, 10.271, 2.979], [0.293, 8.284, 5.476], [5.731, 8.783, 5.8], [5.814, 4.942, 9.0], [3.032, 1.425, 3.644], [9.553, 6.297, 10.583], [8.368, 2.033, 4.182], [8.114, 8.215, 1.187], [7.251, 4.25, 5.337], [5.73, 2.253, 4.565], [8.612, 3.779, 2.273], [7.378, 5.006, 0.202], [2.812, 5.615, 2.774], [6.254, 2.145, 2.167], [2.578, 0.919, 6.741], [1.16, 4.624, 6.719], [7.204, 7.226, 9.503], [3.458, 7.435, 1.185], [3.255, 9.114, 6.411], [4.335, 7.522, 3.935], [5.324, 9.276, 0.477], [1.355, 9.07, 8.449], [9.112, 3.579, 6.751], [10.536, 7.462, 1.756], [8.525, 8.879, 7.424], [4.826, 3.685, 0.434], [5.65, 4.981, 2.839], [0.352, 1.477, 2.829], [7.452, 0.006, 5.847], [4.326, 1.155, 1.132], [1.293, 10.49, 4.32], [1.384, 7.611, 10.454], [9.882, 2.435, 0.575], [2.372, 6.62, 7.96], [3.722, 3.518, 7.706], [4.643, 0.121, 5.243], [3.522, 3.83, 5.208], [5.337, 6.593, 0.059], [2.256, 6.402, 5.216], [2.608, 5.094, 0.273], [0.942, 2.102, 5.232], [4.951, 6.193, 6.095], [1.722, 7.802, 3.09], [8.353, 0.553, 1.239], [0.421, 4.75, 1.397], [9.217, 9.591, 3.706], [7.549, 10.474, 9.933], [9.644, 5.637, 5.173], [3.907, 1.795, 9.681], [6.536, 2.045, 10.406], [10.352, 0.407, 9.737], [6.985, 7.405, 4.366], [0.087, 0.165, 6.785], [0.66, 2.371, 7.996]], "Si": [[4.647, 9.884, 6.389], [1.419, 3.966, 0.312], [9.485, 7.676, 0.508], [2.236, 7.783, 9.036], [3.033, 1.303, 10.923], [5.52, 7.277, 5.074], [2.863, 6.876, 3.817], [1.029, 1.482, 6.748], [6.549, 5.88, 10.078], [5.535, 2.271, 0.721], [1.443, 1.187, 3.968], [8.472, 4.996, 6.111], [4.442, 8.035, 0.041]]}}, "run_times": ["melt and quench on the learned potential PET-MAD-S 1.6, 2 runs (99 atoms): 3,800 to 9,835 s each on 4 vCPUs (AMD EPYC, Intel Xeon).", "r²SCAN+rVV10 relaxation in VASP, 6 runs (99 to 102 atoms): 324 to 2,358 s each on 16 vCPUs (AMD EPYC, Intel Xeon).", "r²SCAN response to a field in VASP, 4 runs (99 to 102 atoms): 1,042 to 1,713 s each on 16 vCPUs (AMD EPYC, Intel Xeon).", "r²SCAN+rVV10 force constants in VASP, 4 runs (99 to 102 atoms): 445 to 815 s each on 16 vCPUs (AMD EPYC, Intel Xeon).", "r²SCAN+rVV10 elastic constants in VASP, 6 runs (99 to 102 atoms): 657 to 1,406 s each on 16 vCPUs (AMD EPYC).", "HSE06 levels in VASP, 4 runs (99 to 102 atoms): 123 to 434 s each on 16 vCPUs (AMD EPYC, Intel Xeon).", "r²SCAN optical spectrum in VASP, 4 runs (99 to 102 atoms): 471 to 1,038 s each on 16 vCPUs (AMD EPYC, Intel Xeon).", "melt and quench on the learned potential PET-MAD-S 1.6 (with VASP's single points, to correct its pressure), 4 runs (99 to 102 atoms): 5,094 to 5,209 s each on 4 vCPUs (AMD EPYC)."]}